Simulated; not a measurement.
{"formula": "Ac2HfP2N6", "space_group": "R-3m", "property": "Bader charges", "method": {"name": "r²SCAN, with Bader's analysis of the density", "program": "our DFT code", "known_error": "In our tests on over 100 crystals, our DFT code's and VASP's mean charges of an element differed by 0.01 e in the median, and by about 0.3 e at most, in perchlorates, where our DFT code's match a calculation with all the electrons."}, "notes": ["A Bader charge is not an oxidation state: in a salt it's usually smaller, and in an alloy it also counts how the atoms share the space.", "Our own script averages the atoms' charges, and gives any maximum of the density on a bond between two like atoms of a non-metal or metalloid to those atoms.", "The values leave out spin–orbit coupling.", "The remaining notes are on the crystal's structure and ground state.", "The gap in r²SCAN is typically 20 to 30% too narrow, by our tests.", "With spin–orbit coupling a gap in r²SCAN is usually too narrow, so it needn't be nearer the real one than the gap without."], "values": {"mean_charges_e": {"Ac": 2.15, "Hf": 2.55, "P": 2.77, "N": -2.06}, "mean_basin_volumes_Å3": {"Ac": 22.1, "Hf": 10.0, "P": 5.3, "N": 14.8}}, "structure": {"cell": {"a": 5.686, "c": 16.475}, "sites": [["Ac", "6c", 0, 0, 0.2332], ["Hf", "3a", 0, 0, 0], ["P", "6c", 0, 0, 0.4363], ["N", "18h", 0.1593, 0.8407, 0.588]], "relaxed_in": "r²SCAN", "starting_structure": "a calculated one from the Alexandria database"}, "ground_state": {"method": "r²SCAN", "program": "our DFT code", "energy_above_hull_meV_per_atom": 0, "magnetic_order": "none"}, "run_times": {"this_property": ["Our DFT code, r²SCAN single point with Bader charges (11 atoms, 320 k-points): 37 s on 4 vCPUs (Intel Xeon)."]}}